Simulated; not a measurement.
{"formula": "Ba4CeMn3O12", "space_group": "R-3m", "property": "lattice thermal conductivity", "of": {"temperature_K": 600}, "method": {"name": "the phonons' Boltzmann equation with three-phonon, four-phonon and isotope scattering but none by spins, and wave-like tunnelling between branches, on forces from r²SCAN+U", "program": "The DFT code, phono3py 4.13 and FourPhonon 1.3, with our own scripts for the force constants"}, "notes": ["The conductivity is a mean over directions, for the perfect lattice as it is at 0 K, whether or not that survives to this temperature.", "The force constants were fitted to the forces in 36 randomly displaced supercells, with Born charges found by perturbation theory with PBEsol+U, on the crystal as relaxed in that, with a U of 3.9 eV on Mn.", "The strongest bonds set the cubic forces' share, which says little of a loosely held atom.", "The carriers' medians are weighted by the heat that each mode carries, and that of the free path needn't be the product of the other two. These medians follow whichever modes still carry the heat, so more scattering can raise them.", "Branches are counted from the lowest at each wavevector.", "The phonons' mesh has 441 wavevectors, and a listed mode's share of the heat is that of all its equivalent wavevectors together. The modes nearest Γ also stand for the longer waves that the mesh misses, so their shares, and those of the lowest frequencies, depend on the mesh. The four-phonon rates are sampled at random, so the lifetime and share of a mode that is scattered mostly that way can be far off.", "Tunnelling between branches is in the conductivity, and is left out of the shares of the heat and of the medians.", "An element's sites are numbered in the order in which the structure lists them.", "The heat capacity and the diffusivity too are the vibrations' alone.", "Wavevectors q are in the reciprocal axes of the conventional cell.", "The remaining notes are on the crystal's structure and ground state.", "In our tests on oxides, the gap in r²SCAN with a U missed measured ones by 0.5 eV on average, and was about as often too wide as too narrow.", "r²SCAN+U can choose the wrong magnetic order, or give one to a crystal that really has none."], "caution": "Some of these results are doubtful; see the notes after them.", "values": {"conductivity_W_per_m_K": 1.7, "conductivity_by_axis_W_per_m_K": {"a": 1.6, "b": 1.6, "c": 1.7}, "isotopically_pure_conductivity_W_per_m_K": 1.7, "conductivity_in_100_nm_grains_W_per_m_K": 1.5, "conductivity_by_axis_within_one_100_nm_grain_W_per_m_K": {"a": 1.5, "b": 1.5, "c": 1.6}, "frequency_below_which_heat_is_carried_in_100_nm_grains_cm-1": {"50%": 84, "90%": 344}, "percent_of_heat_by_the_lowest_three_branches_in_100_nm_grains": 45, "lattice_thermal_diffusivity_mm2_per_s": 0.6, "isochoric_heat_capacity_MJ_per_m3_K": 2.77, "heat_carriers": {"median_free_path_nm": 3.6, "median_speed_km_per_s": 2.4, "median_lifetime_ps": 2.0, "percent_of_heat_capacity_that_carries_half_the_heat": 1.6}, "frequency_below_which_heat_is_carried_cm-1": {"50%": 68, "90%": 318}, "percent_of_heat_by_frequency_cm-1": {"0 to 50": 26, "50 to 100": 34, "100 to 150": 11, "150 to 200": 10, "200 to 250": 5, "250 to 300": 4, "300 to 350": 2, "350 to 400": 1, "400 to 450": 2, "450 to 500": 2, "over 500": 4}, "percent_of_heat_by_branch": {"1": 11, "2": 16, "3": 23, "4": 2, "5": 2, "6": 2, "7 to 60": 45}, "modes_that_carry_the_most_heat": [{"branch": 3, "at": "q = (1/7, 0, 0)", "equivalent_wavevectors": 6, "frequency_cm-1": 53, "speed_km_per_s": 5.1, "lifetime_ps": 6.1, "percent_of_heat": 6.1}, {"branch": 3, "at": "q = (0, 0, 1/3)", "equivalent_wavevectors": 2, "frequency_cm-1": 24, "speed_km_per_s": 5.9, "lifetime_ps": 29, "percent_of_heat": 4.2}, {"branch": 3, "at": "q = (0, 1/7, 1/3)", "equivalent_wavevectors": 6, "frequency_cm-1": 55, "speed_km_per_s": 5.0, "lifetime_ps": 4.6, "percent_of_heat": 3.9}, {"branch": 3, "at": "q = (1/7, 0, 1/3)", "equivalent_wavevectors": 6, "frequency_cm-1": 55, "speed_km_per_s": 5.0, "lifetime_ps": 4.0, "percent_of_heat": 3.3}, {"branch": 2, "at": "q = (1/7, 0, 0)", "equivalent_wavevectors": 6, "frequency_cm-1": 30, "speed_km_per_s": 3.0, "lifetime_ps": 9.0, "percent_of_heat": 3.1}, {"branch": 2, "at": "q = (1/7, 0, 1/3)", "equivalent_wavevectors": 6, "frequency_cm-1": 31, "speed_km_per_s": 3.0, "lifetime_ps": 6.6, "percent_of_heat": 1.9}, {"branch": 2, "at": "q = (0, 1/7, 1/3)", "equivalent_wavevectors": 6, "frequency_cm-1": 31, "speed_km_per_s": 2.9, "lifetime_ps": 5.9, "percent_of_heat": 1.7}, {"branch": 1, "at": "q = (1/7, 0, 1/3)", "equivalent_wavevectors": 6, "frequency_cm-1": 28, "speed_km_per_s": 3.1, "lifetime_ps": 4.9, "percent_of_heat": 1.5}], "heat_capacity_weighted_anharmonic_linewidth_percent_of_frequency": 4.3, "cubic_forces_at_classical_thermal_displacements_percent_of_harmonic": 21, "four_phonon_percent_of_heat_carrying_phonons_scattering": 19, "tunnelling_percent_of_conductivity": 31}, "structure": {"cell": {"a": 5.815, "c": 28.768}, "sites": [["Ba", "6c", 0, 0, 0.1311], ["Ba", "6c", 0, 0, 0.2816], ["Ce", "3a", 0, 0, 0], ["Mn", "3b", 0, 0, 0.5], ["Mn", "6c", 0, 0, 0.4133], ["O", "18h", 0.1463, 0.8537, 0.4581], ["O", "18h", 0.1558, 0.8442, 0.6218]], "relaxed_in": "r²SCAN+U (U = 1 eV on Ce and 1.7 eV on Mn)", "starting_structure": "a measured one from the Crystallography Open Database"}, "ground_state": {"method": "r²SCAN+U", "program": "dft", "energy_above_hull_meV_per_atom": 0, "magnetic_order": "antiferromagnetic"}, "notes_on_the_results": {"notes": ["The forces are those of the antiferromagnetic state that was calculated, at 0 K. Its spins then have less symmetry than the crystal, so the fit averages the force constants over their domains, and misses the harmonic forces by 0.3%. Heat that the spins carry is left out, and so is their scattering of phonons. That scattering would lower the lattice's part, above all where the spins are disordered. In our test at 300 K, MnF₂, MnO and MnTe, and NiO and Fe₂O₃ with a U, came out at 0.7 to 1.4 times their measured conductivities, but Cr₂O₃ at 3.4 times.", "The conductivity would be 18% higher without four-phonon scattering, and 1% lower in the relaxation-time approximation.", "Our own correction for the longest sound waves, which phono3py's mesh samples poorly, gives 7% of the conductivity.", "The grains' walls are taken to scatter every phonon. The conductivity in grains includes 0.52 W/(m K) of tunnelling, which was calculated again with the walls' scattering added to the modes' widths. The values by axis within one grain include tunnelling.", "Tunnelling isn't calculated again for the mean values without four-phonon scattering and with one isotope of each element, but is held at 0.52 W/(m K).", "By the fitted force constants, the lowest optical mode at Γ is 66 cm⁻¹, moving the atoms mostly perpendicular to c, with 51% of its kinetic energy on O (48% on O2), 39% on Ba (31% on Ba2) and 10% on Mn (10% on Mn2); and the lowest mode of the waves that double the cell, at q = (0, 0, 3/2), is 38 cm⁻¹, moving the atoms mostly perpendicular to c, with 42% of its kinetic energy on Ba (38% on Ba2), 24% on Ce, 23% on O (18% on O2) and 12% on Mn (12% on Mn2). Under 40 cm⁻¹ the fit can be off by tens of cm⁻¹, and can hide a weak instability. A mode can be low because its atoms are heavy, so these shares needn't show which atom is held most loosely.", "At 600 K its phonons are strongly damped. Heat then also shifts their frequencies, which is left out, and can change the value by a third or more.", "A separate calculation of its harmonic spectrum, by frozen waves, found no imaginary mode at its own wavevectors."], "on_the_method": {"known_error": "In our test of r²SCAN near 300 K on 7 crystals with such strongly damped phonons, it was typically a factor of 1.4 from the measured value, and mostly too low. None of those was a metal or a magnet, or held hydrogen."}}, "run_times": {"this_property": ["Drawing of randomly displaced supercells: 3 s on 4 vCPUs (AMD EPYC).", "r²SCAN+U single point, 4 runs (200 atoms, 4 k-points, spin-polarised): 7.2 to 8.2 min each on 32 vCPUs (AMD EPYC), summing to 31 min.", "r²SCAN+U single point, 36 runs (spin-polarised): from 1.7 min (120 atoms, 2 k-points) to 18 min (200 atoms, 3 k-points) on 16 vCPUs (AMD EPYC), summing to 3.9 h.", "PBEsol+U single point (40 atoms, 16 k-points, spin-polarised): 85 s on 4 vCPUs (AMD EPYC).", "PBEsol+U single point (40 atoms, 80 k-points, spin-polarised): 89 s on 16 vCPUs (AMD EPYC).", "PBEsol+U relaxation (40 atoms, 16 k-points, spin-polarised, 7 steps): 2.3 min on 16 vCPUs (AMD EPYC).", "PBEsol+U single point with band energies, 2 runs (40 atoms, 80 k-points, spin-polarised): 2.2 min (bands at 42 k-points) and 3.0 min (bands at 63 k-points) on 16 vCPUs (AMD EPYC).", "PBEsol+U DFPT permittivity and Born charges with their ground state (40 atoms, 36 k-points, 48-point k-mesh for the field's response in a reduced basis, spin-polarised): 12 min on 32 vCPUs (AMD EPYC).", "phono3py and FourPhonon, phonon Boltzmann transport with three-phonon scattering and randomly sampled four-phonon processes, after a fit of force constants to given forces (20 atoms, 441 three-phonon q-points): 6.2 min on 16 vCPUs (AMD EPYC).", "Together these used 90 vCPU-hours."]}}